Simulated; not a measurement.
{"formula": "Ti2Ir2In", "space_group": "P4/mbm", "property": "plasma frequency and Fermi velocity", "method": {"name": "r²SCAN", "program": "The DFT code and BoltzTraP2 26.3.1", "known_error": "In our tests on 28 metals, its plasma frequencies missed the measured ones by 13% in the median and were mostly too high, most of all in the magnets Fe and FeSn, at 1.7 and 2.6 times the measured."}, "notes": ["BoltzTraP2 interpolated the bands from 324 irreducible k-points. The sums over the Fermi surface are at 300 K, without spin–orbit coupling. The plasma frequency is Drude's, unscreened. All electrons are taken to have one mean free path λ, which isn't calculated. Correlations that make electrons heavier are left out."], "values": {"plasma_frequency_eV": 3.74, "rms_fermi_velocity_1e5_m_per_s": 3.58, "resistivity_times_mean_free_path_1e-16_ohm_m2": 13.7, "lowest_plasma_frequency_eV": 3.2, "highest_plasma_frequency_eV": 3.98, "resistivity_times_mean_free_path_along_best_axis_1e-16_ohm_m2": 12.5, "resistivity_times_mean_free_path_along_worst_axis_1e-16_ohm_m2": 16.9}, "structure": {"cell": {"a": 7.479, "c": 2.957}, "sites": [["Ti", "4g", 0.1589, 0.6589, 0], ["Ir", "4h", 0.3658, 0.8658, 0.5], ["In", "2b", 0, 0, 0.5]], "relaxed_in": "r²SCAN", "starting_structure": "a calculated one from the Alexandria database"}, "ground_state": {"method": "r²SCAN", "program": "dft", "energy_above_hull_meV_per_atom": 28, "magnetic_order": "none"}, "notes_on_the_results": {"notes": ["The plasma frequency is 3.98 eV in the ab plane and 3.20 along c, with a root mean square of 3.74. On their own k-mesh, these sums have 0.69 states per eV and atom at the Fermi level.", "The resistivity times λ is 12.5 × 10⁻¹⁶ Ω m² in the ab plane and 16.9 along c, with a harmonic mean of 13.7."]}, "run_times": {"this_property": ["r²SCAN single point with band energies (10 atoms, 256 k-points, bands at 60 k-points): 17 s on 4 vCPUs (AMD EPYC).", "r²SCAN single point with band energies, 4 runs (10 atoms, 256 k-points): from 10 s (bands at 140 k-points) to 16 s (bands at 320 k-points) on 16 vCPUs (AMD EPYC), summing to 50 s.", "BoltzTraP2, band interpolation and Boltzmann transport, 3 runs (10 atoms, 8 bands): from 4 s (60 irreducible k-points) to 4 s (324 irreducible k-points) on 4 vCPUs (AMD EPYC), summing to 12 s.", "Together these used 15 vCPU-minutes."]}}